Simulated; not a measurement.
{"formula": "Ca3BeON2", "space_group": "P4/mmm", "property": "band gap", "method": {"name": "HSE06, without phonons or spin–orbit coupling, but for the values that name the coupling", "program": "dft", "known_error": "In our tests on 150 semiconductors to which it gave 1 to 4 eV, HSE06 missed the measured gap by 0.3 eV on average, and was up to about 1 eV too narrow in ionic ones."}, "structure": {"cell": {"a": 3.504, "c": 8.109}, "sites": [["Ca", "1a", 0, 0, 0], ["Ca", "2h", 0.5, 0.5, 0.2826], ["Be", "1b", 0, 0, 0.5], ["O", "1c", 0.5, 0.5, 0], ["N", "2g", 0, 0, 0.3106]], "relaxed_in": "r²SCAN", "starting_structure": "a calculated one, made by putting other elements into a structure from the Materials Project or the Crystallography Open Database and relaxing it with the learned potential PET-OMat"}, "values": {"band_gap_eV": 2.29, "gap_type": "indirect", "valence_top_at": "Z", "conduction_bottom_at": "Γ", "least_direct_gap_eV": 2.37, "least_direct_gap_at": "Γ", "band_gap_with_spin_orbit_eV": 2.28}, "ground_state": {"method": "r²SCAN", "program": "dft", "energy_above_hull_meV_per_atom": 10, "band_gap_eV": 1.73, "magnetic_order": "none"}, "notes_on_the_results": {"notes": ["The gap with spin–orbit coupling is HSE06's, less the 0.01 eV that the coupling takes from the gap in r²SCAN on this structure."]}, "run_times": {"this_property": ["HSE06 single point with band energies (7 atoms, 147 k-points, bands at 4 k-points): 9 s on 16 vCPUs (AMD EPYC).", "r²SCAN+SOC single point with band energies (7 atoms, 100 k-points, with a search for the band edges over many further k-points): 7 s on 16 vCPUs (Intel Xeon).", "Together these used 4.3 vCPU-minutes.", "Of these, the runs added for a study of the band edges with spin–orbit coupling (methods run: r²SCAN+SOC) used 1.9 vCPU-minutes.", "A calculation may also rest on runs that weren't added for it."]}}